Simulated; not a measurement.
{"formula": "Hf3Ta3N", "space_group": "Fd-3m", "property": "optical response and colour of a metal", "method": {"name": "r²SCAN", "program": "dft", "known_error": "In our tests on 21 metals, its reflectance near 633 nm missed the measured one by 4 percentage points in the median, but by 19 to 28 in copper, TiN and AuAl₂, and in an earlier test by 38 in VN."}, "notes": ["The spectrum is that of independent particles, without local fields or spin–orbit coupling. The free electrons' damping isn't calculated, but taken as 0.1 eV. The transitions between bands are smeared by 0.1 eV, and their lifetimes, which would smooth peaks and dips, are left out.", "A reflectance is a flat surface's at normal incidence, and the colour is that of its mirror reflection in daylight. They and ε are means over polarisations. The film is free-standing and has that mean ε, and the sunlight is AM1.5G. The sphere is far smaller than the wavelength, and a value for a range is a mean over photon energy. The dip is the lowest clear local minimum from 390 to 750 nm, and its place is only rough.", "The lowest plasmon is taken as the first energy at which ε₁ rises through zero with an ε₂ under 2, or under 5 if that zero is sharp. The strongest peak of energy loss can lie far higher. Over 8 eV ε₁ often grazes zero, so the plasmon can be many eV wide, and another zero could have counted. Its energy hasn't been tested against measurement."], "values": {"unscreened_plasma_energy_of_free_electrons_eV": 2.08, "lowest_plasmon_eV": 20.74, "interband_onset_eV": null, "reflectance_percent": {"450 nm": 52, "550 nm": 49, "633 nm": 52, "650 nm": 52}, "permittivity_at_633_nm": {"ε1": 2.0, "ε2": 20}, "dip_in_reflectance": {"wavelength_nm": 540, "reflectance_percent": 49}, "interband_ε2": {"0.5 eV": 112, "0.75 eV": 64, "1 eV": 43, "1.25 eV": 40, "1.5 eV": 24, "2 eV": 20, "3 eV": 20, "5 eV": 9.0}, "colour_CIELAB": {"L*": 77, "a*": 2, "b*": -1, "C*": 2}, "sunlight_absorbed_by_an_opaque_piece_percent": 40, "daylight_through_a_10_nm_film_percent": 23, "absorption_of_a_small_sphere_in_water_um2_per_um3": {"400 to 700 nm": 13, "700 to 1350 nm": 5.1}, "mean_interband_ε2_from_800_to_2500_nm": 53}, "structure": {"origin_choice": 2, "cell": {"a": 12.516}, "sites": [["Hf", "48f", 0.4407, 0.125, 0.125], ["Ta", "16c", 0, 0, 0], ["Ta", "32e", 0.2092, 0.2092, 0.2092], ["N", "16d", 0.5, 0.5, 0.5]], "relaxed_in": "r²SCAN", "starting_structure": "a guess, made by putting other elements into a known structure and scaling its cell"}, "ground_state": {"method": "r²SCAN", "program": "dft", "energy_above_hull_meV_per_atom": 103, "magnetic_order": "none"}, "notes_on_the_results": {"notes": ["The mean ε₁ first rises through zero at 1.77 eV, but with an ε₂ of 17 that is too damped to count as a plasmon. The lowest zero that is sharp, or has little loss, is the plasmon at 20.74 eV.", "The mean ε₂ of the transitions between bands is already over 1 at 0.3 eV, the lowest energy that is looked at, so no onset is given. A clear window, in which it stays under 1 just above the plasmon, is looked for only where the plasmon lies under 5 eV.", "The absorption of a small sphere of it in water has no strong, clear peak between 0.5 and 5 eV, but rises to 53 μm² per μm³ by 5 eV. The sphere's plasmon needs ε₁ near −3.5 and a small ε₂."]}, "run_times": {"this_property": ["r²SCAN single point with independent-particle optics (28 atoms, 5×5×5 k-mesh, 510 bands, k·p interpolation between the k-points): 6.6 min on 4 vCPUs (Intel Xeon)."]}}